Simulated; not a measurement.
{"case": "Si in place of Ga at the interface of NiAl(001) on GaAs(001)", "method": "The results below are calculated by density functional theory, and not measured. Each follows the name of its functional. The learned potential PET-MAD relaxed 54 starting structures. From its lowest and displacements of the best, r²SCAN in our DFT code (PAW, 500 eV, Gaussian smearing of 0.1 eV) relaxed 12 to 0.02 eV/Å on a shifted 3×3 k-mesh, and gave the listed sites' values on 5×5. The slab has a dipole correction. Its two ends are held, at the distance that PET-MAD's relaxation or else the clean cell gave, unless r²SCAN's stress across it was over 0.3 GPa and so reset that. HSE06, also in our DFT code, ran on the whole cell at r²SCAN's structures. Its value is its difference from r²SCAN on 2×2, added to r²SCAN's. Taking that on 2×2 with another shift instead moves the energies and shifts that are given by up to 0.02 eV. For 3 of HSE06's sites our DFT code warned that a state with a gap or unpaired electrons might lie lower, which wasn't pursued. Band edges are the bulk crystal's in the same functional, placed in the cell by the potential at its atoms. For the lower density, only each region's lowest site, and any undistorted rival of a distorted one, were relaxed again by r²SCAN in a wider cell, with spin where they had it and values on 3×3. The meshes leave a change of under about 0.03 eV between the densities unresolved. A site has spin only where a moment is given. Nothing has spin–orbit coupling.", "check_against_measurements": "Too few measurements were found to check this method on compounds: r²SCAN missed 5 measured shifts of the barrier, all but one by hydrogen at an unknown density, by 0.06 eV (root mean square), against 0.14 eV for guessing no change. At contacts on Si and Ge the same method failed its checks of both segregation energies and shifts. No measurement tested a segregation or partition energy at a contact on a compound, which site is lowest, the barriers themselves, or any value in HSE06 or at the lower density.", "numerical_checks": "In 24 cases at contacts, r²SCAN single points in VASP came within 0.08 eV of our DFT code's for one segregation energy each and any shift, and a finer k-mesh moved those by up to 0.04 eV. A longer search found no lower site for that energy but for a form of Se in Si that only a dense sheet can take. A slab thinner by a fifth moved four dopants' energies at one contact by up to 0.07 eV from the semiconductor's interior and 0.13 eV from the metal's.", "limits": "This is one ordered interface at 0 K, with one dopant atom in each cell. It has no steps, dislocations, vacancies, clusters or second phases, which can dominate a real sample, and nothing tests whether so much of the dopant would dissolve.", "interface": "Calculated figures here are r²SCAN's, unless another method is named. NiAl (CsCl type, space group Pm-3m, with a = 2.86 Å before straining) is laid with its (001) face on GaAs(001), and its [1 0 0] direction along the semiconductor's [1 0 0]. The semiconductor has r²SCAN's own lattice, and the contact is strained to fit it, by −1.0% both along that direction and across it. This orientation was picked because it fits a small cell, and needn't be the one in which a real film grows. The GaAs ends in a plane of 4 As. The next plane has 8 Al, and the one over it 8 Ni. The bonds from the semiconductor to the contact, up to 1.2 times the sum of the covalent radii, are 8 As–Al of 2.51 Å. The slab has 29 Å of the semiconductor under 15 Å of the contact. The contact's far face is held on the strained crystal's sites, and is bare. The clean slab is calculated without spin, though r²SCAN would give that face moments of up to 0.1 μB an atom. Hydrogen closes 6 of the 8 bonds of the semiconductor's far face, and lone pairs fill the rest. The learned potential PET-MAD searched over where each crystal ends and how the two lie, and r²SCAN relaxed 3 of its lowest structures. The lowest of those was taken, with chemical potentials in the middle of their range. Short anneals with that potential then found no lower arrangement of the same atoms, and in r²SCAN another is only 0.10 eV higher. The search may have missed a lower structure, and kept only abrupt ones, so any mixing or further reaction of the two crystals is left out. The structure wasn't compared with a measured one.", "definitions": "The segregation energy is that of the cell with Si on the lowest site found at the interface, less that with it on the lowest found in one side's interior, both in place of Ga. It is negative where the dopant prefers the interface, which reaches from about 5.5 Å under the boundary to 3.2 Å over it. The boundary is the height at which GaAs, below, meets NiAl. The energies in sites count from that lowest site at the interface. Every cell is neutral and has one dopant, so in an interior too the dopants form a sheet. Its carriers can pass to the other side, 1 to 2 nm away, so that reference isn't a bulk crystal's at a set Fermi level. The shift is the doped cell's barrier for electrons less the clean cell's, from the electrostatic potential at the deep atoms of each side, so that it includes any band bending in the first 1 to 2 nm. The barrier for holes changes by as much the other way. A barrier lies between the Fermi level and a band edge of bulk GaAs, and is negative where the Fermi level is in that band. It wasn't tried in place of As, Al or Ni or as an interstitial, where it may lie lower.", "warnings": ["HSE06 had a coarse k-mesh here, on which other contacts' shifts were up to about 0.1 eV off.", "Inside GaAs the dopant trades some charge with NiAl, which lowers that reference by an amount that depends on its depth and density.", "Some of these results are doubtful; see the notes after them."], "dopant_density_in_1e14_per_cm2": 1.56, "segregation_energy_eV": {"from the interior of GaAs": {"r2SCAN": -0.76, "HSE06": -0.86}}, "electron_barrier_shift_eV": {"r2SCAN": -0.4, "HSE06": -0.45}, "lowest_site_at_the_interface": {"relaxed_in": "r2SCAN", "place": "the second atomic layer of GaAs", "sort": "in place of Ga", "height_over_the_boundary_A": -2.5, "neighbours": "4 As at 2.39 to 2.42 Å", "replaces_atom": 74}, "barriers_eV": {"r2SCAN": {"clean": {"for electrons": 0.47, "for holes": 0.49}, "doped": {"for electrons": 0.07, "for holes": 0.89}}, "HSE06": {"clean": {"for electrons": 0.73, "for holes": 0.62}, "doped": {"for electrons": 0.28, "for holes": 1.07}}}, "at_a_lower_density_in_r2SCAN": {"dopant_density_in_1e14_per_cm2": 0.78, "segregation_energy_eV": {"from the interior of GaAs": -0.6}, "electron_barrier_shift_eV": -0.22, "neighbours_at_the_interface": "4 As at 2.38 to 2.40 Å"}, "sites": [{"relaxed_in": "r2SCAN", "place": "the interior of GaAs", "sort": "in place of Ga", "height_over_the_boundary_A": -13.8, "neighbours": "4 As at 2.41 to 2.43 Å", "replaces_atom": 39, "counts_as_the_interface": false, "energy_eV": {"r2SCAN": 0.76, "HSE06": 0.86}, "raises_the_upper_ends_levels_against_the_lowers_by_eV": {"r2SCAN": 1.02}}, {"relaxed_in": "r2SCAN", "place": "the sixth atomic layer of GaAs", "sort": "in place of Ga", "height_over_the_boundary_A": -8.2, "neighbours": "4 As at 2.40 to 2.41 Å", "replaces_atom": 43, "counts_as_the_interface": false, "energy_eV": {"r2SCAN": 0.53}, "raises_the_upper_ends_levels_against_the_lowers_by_eV": {"r2SCAN": 0.97}}, {"relaxed_in": "r2SCAN", "place": "the fourth atomic layer of GaAs", "sort": "in place of Ga", "height_over_the_boundary_A": -5.3, "neighbours": "4 As at 2.39 to 2.41 Å", "replaces_atom": 72, "counts_as_the_interface": true, "energy_eV": {"r2SCAN": 0.29, "HSE06": 0.3}, "electron_barrier_shift_eV": {"r2SCAN": -0.84, "HSE06": -0.94}}, {"relaxed_in": "r2SCAN", "place": "the second atomic layer of GaAs", "sort": "in place of Ga", "height_over_the_boundary_A": -2.5, "neighbours": "4 As at 2.39 to 2.42 Å", "replaces_atom": 74, "counts_as_the_interface": true, "energy_eV": {"r2SCAN": 0.0, "HSE06": 0.0}, "electron_barrier_shift_eV": {"r2SCAN": -0.4, "HSE06": -0.45}}], "change_in_an_electrons_potential_energy": {"about": "In r²SCAN, with the dopant on that lowest site: the median over the other atoms in slices of 4 Å, against the deep atoms of GaAs.", "height_over_the_boundary_A": [-29, -26, -22, -18, -14, -10, -6, -3, 2, 6, 10, 14], "eV": [0.0, 0.0, 0.0, 0.0, 0.0, 0.0, -0.02, 0.05, 0.39, 0.4, 0.4, 0.41]}, "structures": {"about": "Cartesian positions in Å, both relaxed in r²SCAN. The doped one has the lowest site at the interface, and began from PET-MAD's relaxed structure. Atoms count from 1.", "cell": [[8.0141, 0.0, 0.0], [0.0, 8.0141, 0.0], [0.0, 0.0, 59.029]], "boundary_z": 36.98, "held_atoms": [1, 2, 8, 9, 15, 16, 22, 23, 29, 30, 31, 32, 33, 34, 128, 129, 135, 136, 142, 143, 149, 150, 156, 157, 163, 164, 170, 171, 177, 178], "clean": ["As 4.009 6.067 7.325", "Ga 6.186 2.020 8.930", "As 6.012 4.019 10.344", "Ga 0.002 7.994 11.763", "As 0.002 2.004 13.165", "Ga 2.015 6.012 14.598", "As 2.006 0.002 16.016", "As 4.009 1.868 7.710", "Ga 5.839 6.027 8.931", "As 6.013 0.012 10.344", "Ga 0.002 4.027 11.763", "As 0.002 6.011 13.195", "Ga 1.997 2.005 14.598", "As 2.006 4.009 16.016", "As 0.002 5.877 7.713", "Ga 1.832 2.020 8.930", "As 2.006 4.019 10.344", "Ga 4.009 0.020 11.764", "As 4.009 2.004 13.196", "Ga 6.004 6.012 14.598", "As 6.013 0.002 16.016", "As 0.002 2.060 7.324", "Ga 2.179 6.028 8.931", "As 2.005 0.013 10.344", "Ga 4.009 3.987 11.762", "As 4.009 6.010 13.165", "Ga 6.022 2.005 14.598", "As 6.013 4.009 16.016", "H 4.008 4.558 7.197", "H 4.010 0.504 7.068", "H 4.008 2.654 6.430", "H 0.002 6.663 6.432", "H 0.001 4.512 7.073", "H 0.002 0.553 7.190", "Ga 4.010 4.007 17.434", "As 4.010 6.013 18.850", "Ga 6.014 2.006 20.271", "As 6.013 4.009 21.689", "Ga 0.003 0.002 23.107", "As 0.003 2.006 24.525", "Ga 2.007 6.013 25.944", "As 2.007 0.002 27.362", "Ga 4.010 4.010 28.781", "Ga 4.010 0.004 17.434", "As 4.010 2.006 18.854", "Ga 6.012 6.013 20.271", "As 6.013 0.002 21.689", "Ga 0.003 4.010 23.107", "As 0.003 6.013 24.526", "Ga 2.006 2.006 25.944", "As 2.007 4.010 27.362", "Ga 4.010 0.003 28.781", "Ga 0.003 4.011 17.434", "As 0.003 6.013 18.854", "Ga 2.005 2.006 20.271", "As 2.006 4.009 21.689", "Ga 4.010 0.003 23.107", "As 4.010 2.006 24.526", "Ga 6.013 6.013 25.944", "As 6.014 0.002 27.362", "Ga 0.003 4.010 28.781", "Ga 0.003 -0.001 17.434", "As 0.003 2.005 18.850", "Ga 2.007 6.013 20.271", "As 2.006 0.002 21.689", "Ga 4.010 4.009 23.107", "As 4.010 6.013 24.525", "Ga 6.014 2.006 25.944", "As 6.014 4.010 27.362", "Ga 0.003 0.002 28.781", "As 4.010 6.013 30.199", "Ga 6.014 2.006 31.619", "As 6.014 4.010 33.037", "Ga 0.004 0.003 34.463", "As 0.003 2.006 35.909", "As 4.010 2.006 30.199", "Ga 6.014 6.013 31.619", "As 6.014 0.003 33.037", "Ga 0.004 4.010 34.463", "As 0.003 6.013 35.909", "As 0.003 6.013 30.199", "Ga 2.007 2.006 31.618", "As 2.007 4.010 33.037", "Ga 4.011 0.003 34.463", "As 4.011 2.006 35.908", "As 0.003 2.006 30.199", "Ga 2.007 6.013 31.619", "As 2.007 0.003 33.037", "Ga 4.011 4.010 34.463", "As 4.011 6.013 35.909", "Al 7.005 6.987 37.986", "Ni 5.018 7.039 39.406", "Al 7.022 7.010 40.881", "Ni 5.014 7.014 42.309", "Al 5.028 5.044 37.986", "Ni 3.008 4.992 39.406", "Al 5.011 5.021 40.880", "Ni 3.012 5.017 42.309", "Al 7.005 2.980 37.986", "Ni 5.018 3.032 39.406", "Al 7.022 3.003 40.881", "Ni 5.014 3.007 42.309", "Al 5.028 1.037 37.986", "Ni 3.008 0.985 39.406", "Al 5.011 1.014 40.880", "Ni 3.012 1.010 42.309", "Al 2.998 6.987 37.986", "Ni 1.011 7.039 39.406", "Al 3.015 7.010 40.881", "Ni 1.007 7.014 42.309", "Al 1.021 5.044 37.986", "Ni 7.015 4.992 39.406", "Al 1.004 5.021 40.880", "Ni 7.019 5.017 42.309", "Al 2.998 2.980 37.986", "Ni 1.011 3.032 39.406", "Al 3.015 3.003 40.881", "Ni 1.007 3.007 42.309", "Al 1.021 1.037 37.986", "Ni 7.015 0.985 39.406", "Al 1.004 1.014 40.880", "Ni 7.019 1.010 42.309", "Al 7.018 7.020 43.776", "Ni 5.014 7.016 45.250", "Al 7.018 7.018 46.696", "Ni 5.014 7.017 48.143", "Al 7.019 7.016 49.605", "Ni 5.015 7.017 51.077", "Al 7.018 7.017 52.529", "Al 5.015 5.011 43.776", "Ni 3.012 5.015 45.250", "Al 5.015 5.013 46.696", "Ni 3.012 5.014 48.143", "Al 5.014 5.015 49.605", "Ni 3.011 5.014 51.077", "Al 5.015 5.014 52.529", "Al 7.018 3.013 43.776", "Ni 5.014 3.009 45.250", "Al 7.018 3.011 46.696", "Ni 5.014 3.010 48.143", "Al 7.019 3.009 49.605", "Ni 5.015 3.010 51.077", "Al 7.018 3.010 52.529", "Al 5.015 1.004 43.776", "Ni 3.012 1.008 45.250", "Al 5.015 1.006 46.696", "Ni 3.012 1.007 48.143", "Al 5.014 1.008 49.605", "Ni 3.011 1.007 51.077", "Al 5.015 1.007 52.529", "Al 3.011 7.020 43.776", "Ni 1.007 7.016 45.250", "Al 3.011 7.018 46.696", "Ni 1.007 7.017 48.143", "Al 3.012 7.016 49.605", "Ni 1.008 7.017 51.077", "Al 3.011 7.017 52.529", "Al 1.008 5.011 43.776", "Ni 7.019 5.015 45.250", "Al 1.008 5.013 46.696", "Ni 7.019 5.014 48.143", "Al 1.007 5.015 49.605", "Ni 7.018 5.014 51.077", "Al 1.008 5.014 52.529", "Al 3.011 3.013 43.776", "Ni 1.007 3.009 45.250", "Al 3.011 3.011 46.696", "Ni 1.007 3.010 48.143", "Al 3.012 3.009 49.605", "Ni 1.008 3.010 51.077", "Al 3.011 3.010 52.529", "Al 1.008 1.004 43.776", "Ni 7.019 1.008 45.250", "Al 1.008 1.006 46.696", "Ni 7.019 1.007 48.143", "Al 1.007 1.008 49.605", "Ni 7.018 1.007 51.077", "Al 1.008 1.007 52.529"], "doped": ["As 4.009 6.067 7.350", "Ga 6.186 2.020 8.956", "As 6.013 4.019 10.369", "Ga 0.003 7.994 11.787", "As 0.004 2.004 13.189", "Ga 2.017 6.012 14.622", "As 2.009 0.002 16.039", "As 4.009 1.868 7.736", "Ga 5.839 6.027 8.956", "As 6.013 0.012 10.369", "Ga 0.003 4.027 11.788", "As 0.004 6.011 13.220", "Ga 1.999 2.006 14.622", "As 2.009 4.009 16.040", "As 0.002 5.877 7.738", "Ga 1.832 2.020 8.955", "As 2.006 4.019 10.368", "Ga 4.010 0.020 11.788", "As 4.011 2.004 13.220", "Ga 6.005 6.012 14.622", "As 6.015 0.002 16.039", "As 0.002 2.060 7.350", "Ga 2.179 6.028 8.956", "As 2.006 0.013 10.369", "Ga 4.010 3.987 11.787", "As 4.011 6.010 13.189", "Ga 6.023 2.006 14.622", "As 6.015 4.009 16.040", "H 4.008 4.558 7.222", "H 4.010 0.504 7.094", "H 4.008 2.654 6.456", "H 0.002 6.663 6.458", "H 0.001 4.512 7.098", "H 0.002 0.553 7.216", "Ga 4.012 4.007 17.458", "As 4.013 6.014 18.874", "Ga 6.019 2.007 20.293", "As 6.020 4.011 21.709", "Ga 0.008 0.005 23.134", "As 0.010 2.011 24.550", "Ga 2.017 6.013 25.963", "As 2.018 0.006 27.375", "Ga 4.018 4.014 28.828", "Ga 4.012 0.005 17.457", "As 4.013 2.006 18.878", "Ga 6.017 6.015 20.293", "As 6.020 0.004 21.712", "Ga 0.008 4.012 23.129", "As 0.009 6.013 24.550", "Ga 2.018 2.012 25.964", "As 2.024 4.013 27.387", "Ga 4.018 0.007 28.797", "Ga 0.005 4.012 17.457", "As 0.006 6.014 18.876", "Ga 2.008 2.007 20.293", "As 2.010 4.011 21.709", "Ga 4.015 0.005 23.126", "As 4.017 2.010 24.542", "Ga 6.015 6.014 25.964", "As 6.017 0.007 27.375", "Ga 0.011 4.014 28.787", "Ga 0.005 0.000 17.456", "As 0.006 2.006 18.872", "Ga 2.010 6.015 20.293", "As 2.009 0.004 21.712", "Ga 4.015 4.012 23.124", "As 4.016 6.015 24.541", "Ga 6.017 2.013 25.964", "As 6.012 4.014 27.387", "Ga 0.011 0.007 28.784", "As 4.024 6.036 30.236", "Ga 6.034 2.015 31.632", "As 6.014 4.009 33.040", "Si 0.010 0.006 34.470", "As 0.118 1.955 35.856", "As 4.010 1.993 30.237", "Ga 6.049 6.010 31.636", "As 6.056 0.007 33.072", "Ga 0.010 4.017 34.444", "As -0.096 6.073 35.858", "As 0.016 6.019 30.196", "Ga 1.985 2.016 31.637", "As 2.020 4.016 33.041", "Ga 4.017 0.010 34.549", "As 4.078 2.031 35.922", "As 0.005 2.009 30.196", "Ga 2.001 6.011 31.633", "As 1.979 0.004 33.071", "Ga 4.018 4.018 34.481", "As 3.960 6.002 35.922", "Al 7.005 7.016 38.019", "Ni 5.015 7.031 39.417", "Al 7.019 7.011 40.892", "Ni 5.014 7.014 42.315", "Al 5.027 5.044 37.995", "Ni 3.005 4.989 39.409", "Al 5.015 5.019 40.888", "Ni 3.011 5.013 42.317", "Al 7.006 2.977 37.983", "Ni 5.020 3.035 39.410", "Al 7.024 3.018 40.887", "Ni 5.014 3.011 42.317", "Al 5.026 1.029 38.024", "Ni 3.010 0.994 39.417", "Al 5.011 1.016 40.894", "Ni 3.010 1.011 42.315", "Al 2.997 6.996 38.023", "Ni 1.007 7.018 39.420", "Al 3.013 7.008 40.892", "Ni 1.005 7.008 42.311", "Al 1.017 5.047 37.984", "Ni 7.018 5.005 39.380", "Al 1.001 5.008 40.886", "Ni 7.020 5.020 42.329", "Al 2.997 2.980 37.994", "Ni 1.007 3.020 39.379", "Al 3.010 3.006 40.888", "Ni 1.005 3.005 42.329", "Al 1.018 1.009 38.019", "Ni 7.017 1.008 39.422", "Al 1.005 1.014 40.892", "Ni 7.020 1.017 42.311", "Al 7.018 7.024 43.784", "Ni 5.014 7.017 45.256", "Al 7.018 7.019 46.701", "Ni 5.014 7.018 48.146", "Al 7.019 7.016 49.607", "Ni 5.015 7.017 51.077", "Al 7.018 7.017 52.529", "Al 5.015 5.013 43.784", "Ni 3.011 5.016 45.255", "Al 5.014 5.014 46.700", "Ni 3.012 5.014 48.145", "Al 5.014 5.015 49.607", "Ni 3.011 5.014 51.077", "Al 5.015 5.014 52.529", "Al 7.016 3.013 43.785", "Ni 5.014 3.009 45.255", "Al 7.017 3.010 46.700", "Ni 5.014 3.011 48.145", "Al 7.019 3.009 49.607", "Ni 5.015 3.010 51.077", "Al 7.018 3.010 52.529", "Al 5.016 1.005 43.781", "Ni 3.012 1.007 45.256", "Al 5.014 1.007 46.700", "Ni 3.012 1.006 48.146", "Al 5.014 1.008 49.608", "Ni 3.011 1.007 51.077", "Al 5.015 1.007 52.529", "Al 3.009 7.020 43.781", "Ni 1.007 7.016 45.258", "Al 3.011 7.018 46.700", "Ni 1.008 7.018 48.146", "Al 3.011 7.016 49.608", "Ni 1.008 7.017 51.077", "Al 3.011 7.017 52.529", "Al 1.009 5.012 43.785", "Ni 7.019 5.017 45.259", "Al 1.008 5.014 46.701", "Ni 7.018 5.014 48.142", "Al 1.007 5.015 49.607", "Ni 7.018 5.014 51.077", "Al 1.008 5.014 52.529", "Al 3.011 3.012 43.784", "Ni 1.007 3.007 45.259", "Al 3.012 3.010 46.700", "Ni 1.008 3.010 48.142", "Al 3.012 3.010 49.607", "Ni 1.008 3.010 51.077", "Al 3.011 3.010 52.529", "Al 1.007 1.001 43.784", "Ni 7.018 1.008 45.257", "Al 1.008 1.006 46.701", "Ni 7.018 1.007 48.146", "Al 1.007 1.008 49.607", "Ni 7.018 1.007 51.077", "Al 1.008 1.007 52.529"]}, "notes_on_the_results": {"warnings": ["On some of the other sites r²SCAN's Fermi level reaches a band edge, which limits their shifts.", "In r²SCAN a site about halfway to the interior of GaAs differs from the like site there by −0.24 eV, so that reference depends on its depth or its neighbours.", "In r²SCAN the segregation energy from GaAs changes by +0.16 eV at the lower density, so the main value isn't a lone dopant's."]}, "run_times": ["r²SCAN relaxation in our DFT code, 14 runs (178 atoms): 450 to 1,352 s each on 16 vCPUs (AMD EPYC, Intel Xeon).", "search of the dopant's sites with the learned potential PET-MAD (178 atoms): 188 s on 16 vCPUs (AMD EPYC).", "r²SCAN single point in our DFT code, 11 runs (178 to 356 atoms): 333 to 811 s each on 32 vCPUs (AMD EPYC).", "HSE06 single point in our DFT code, 4 runs (178 atoms): 275 to 375 s each on 32 vCPUs (AMD EPYC).", "r²SCAN single point in our DFT code, 8 runs (178 atoms): 139 to 284 s each on 16 vCPUs (AMD EPYC).", "run in our DFT code that needed a larger machine, 4 runs (178 atoms): 949 to 1,141 s each on 32 vCPUs (AMD EPYC).", "HSE06 single point in our DFT code, 4 runs (178 atoms): 173 to 1,521 s each on 60 vCPUs (AMD EPYC, Intel Xeon).", "r²SCAN relaxation in our DFT code, 3 runs (356 atoms): 532 to 722 s each on 32 vCPUs (AMD EPYC).", "r²SCAN band edges of a bulk crystal in our DFT code, 2 runs (2 atoms): 5 to 7 s each on 16 vCPUs (AMD EPYC).", "HSE06 band edges of a bulk crystal in our DFT code (2 atoms): 8 s on 16 vCPUs (AMD EPYC)."]}